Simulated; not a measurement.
{"formula": "FeNbTe3", "space_group": "P2_1/m", "property": "refractive index and optical absorption", "method": {"name": "r²SCAN+rVV10 by independent particles, moved to HSE06's gap, without excitons, local fields, phonons or spin–orbit coupling", "program": "dft", "known_error": "We have no test on magnets, and in our tests on 54 other crystals with direct gaps over 1.2 eV, it missed the refractive index measured below the gap by 3% on average."}, "notes": ["Spin–orbit coupling, which is left out, may change the gap and this spectrum.", "HSE06 can open a false gap in a magnetic chalcogenide, pnictide or intermetallic compound of V, Cr, Fe, Co or Ni that is really a metal, or make a real gap far too wide: in one of our tests three times the measured one.", "The onsets share the error of HSE06's gap. In our tests on 44 magnetic insulators of 3d metals, HSE06 missed the measured gap, mostly an edge of absorption, by 0.7 eV on average, and was usually too wide.", "Coordinates of k are in the reciprocal axes of the conventional cell.", "The remaining notes are on the crystal's structure and ground state.", "r²SCAN's large moments can open a gap in a chalcogenide or pnictide of Fe, Co or Ni that is really a metal, as FeSe is, though a real gap may also be over twice as wide.", "r²SCAN+rVV10 can choose the wrong magnetic order, or give one to a crystal that really has none."], "caution": "Some of these results are doubtful; see the notes after them.", "structure": {"cell": {"a": 7.615, "b": 3.689, "c": 10.475, "beta": 114.43}, "sites": [["Fe", "2e", 0.0354, 0.25, 0.4036], ["Nb", "2e", 0.9625, 0.25, 0.8028], ["Te", "2e", 0.2291, 0.25, 0.6777], ["Te", "2e", 0.3239, 0.25, 0.3401], ["Te", "2e", 0.7813, 0.25, 0.9977]], "relaxed_in": "r²SCAN+rVV10", "starting_structure": "a calculated one, made by putting other elements into a structure from the Materials Project or the Crystallography Open Database and relaxing it with the learned potential PET-OMat"}, "values": {"refractive_index_at_long_wavelengths": 5.57, "electronic_permittivity": 31.0, "refractive_index_at_589_nm": 3.47, "refractive_index_at_589_nm_by_polarisation": {"along b": 3.04, "at 42° from c": 3.4, "at 17° from a": 3.98}, "birefringence_at_long_wavelengths": 3.253, "birefringence_at_589_nm": 0.946, "abbe_number": null, "onset_of_direct_absorption_at_1_per_μm_eV": 0.47, "onset_above_band_gap_eV": 0.14, "onset_of_direct_absorption_at_10_per_μm_eV": 0.53, "direct_absorption_at_589_nm_per_μm": 38, "efficiency_of_an_ideal_solar_cell_0.5_μm_thick_by_direct_absorption_percent": 6.0}, "ground_state": {"method": "r²SCAN+rVV10", "program": "dft", "energy_above_hull_meV_per_atom": 6, "magnetic_order": "antiferromagnetic"}, "notes_on_the_results": {"notes": ["Every transition is moved up by 0.31 eV, which makes the least direct gap 0.47 eV, as in HSE06. The band gap in HSE06 is 0.32 eV, and without phonons nothing is absorbed between the two.", "The transition across r²SCAN+rVV10's least direct gap, at a point near k = (0.2, 0, −0.02), is weak: its Kane energy 2|p|²/m is 0.27 eV, as a mean over polarisations. No transition at that point up to 3.0 eV higher has a mean Kane energy of 1 eV. But absorption is strong just above that gap, so the transition across the least direct gap doesn't describe the edge.", "The polarisations' onsets lie close together: their spread, from where one reaches 1 per μm to where all do, is 0.05 eV.", "Up to 7 eV, the mean ε₂, smoothed, has peaks of 36 at 0.7 eV and 11 at 4.4 eV.", "Light of 589 nm lies above the direct gap, so the index there is the real part of a complex one, which we haven't tested and which can change fast with the wavelength. The mean index doesn't rise from 656 nm to 486, where it is 3.62 and 3.18, so it has no Abbe number.", "Sunlight (AM1.5G) offers 68.5 mA/cm² above the band gap of 0.32 eV, of which a film 500 nm thick on a mirror, with no reflection at its front, absorbs 66.8 by direct transitions. With only the radiative loss of a perfect absorber with that gap, a film's efficiency would be 6.0%. That is as uncertain as the absorption near the edge.", "The shift exceeds the gap that it corrects, so the strength of the absorption near the edge is uncertain. Where that absorption is strong, the index is uncertain too, even at long wavelengths. In a magnet one shift for all transitions is crude, and those within an ion's own shell, which colour many such crystals, are missing. Local fields would lower the index and the absorption most for light polarised perpendicular to its layers. In our tests on four layered semiconductors, that index less the one within the layers was 0.2 to 0.6 too high, so a large birefringence may be half the real one, and a small one many times too small or of the wrong sign. If p, d or f levels of Te form a band edge, spin–orbit coupling mixes them, which can brighten a weak or forbidden transition, though not one that parity forbids."]}, "run_times": {"this_property": ["HSE06 single point with band energies, 2 runs (10 atoms, 30 k-points, spin-polarised): 82 s (bands at 5 k-points) and 1.9 min (bands at 13 k-points) on 16 vCPUs (AMD EPYC).", "PBEsol+U single point, 8 runs (10 atoms, 12 k-points, spin-polarised): 16 to 22 s each on 4 vCPUs (AMD EPYC), summing to 2.6 min.", "PBEsol+U search for the lowest filling of the orbitals (10 atoms, 12 k-points, spin-polarised, light settings): 46 s on 4 vCPUs (AMD EPYC).", "HSE06 single point with band energies (10 atoms, 30 k-points, bands at 13 k-points, spin-polarised): 7.7 min on 16 vCPUs (AMD EPYC).", "r²SCAN+rVV10 single point with independent-particle optics, 2 runs (10 atoms, 144 k-points, spin-polarised): 82 s (1 k-point for the optics, 34 empty bands) and 44 min (69 empty bands) on 16 vCPUs (AMD EPYC).", "Together these used 15 vCPU-hours."]}}